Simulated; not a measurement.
{"material": "amorphous Al₆₁Zr₃₉ oxide", "family": "amorphous high-κ oxides", "design": {"base": "Al", "second": "Zr", "second_percent": 39, "third": null, "third_percent": 0, "fourth": null, "fourth_percent": 0, "nitrogen": 0}, "nominal_atomic_percent": {"Al": 22.63, "O": 62.89, "Zr": 14.47}, "method": "One cell of this glass, which learned potentials quenched from the melt and DFT then relaxed. One cell's values scatter about the glass's. Springs kept the hot anions from pairing. So fast a quench leaves more disorder than a real glass has, and the composition may really crystallise or unmix. VASP then calculated the cells in r²SCAN+rVV10 at one k-point, without spin. A cell counts as relaxed if no force is over 0.15 eV/Å. A learned potential proposes how the ions follow a strain or a field, and directions in which it slides are pinned. That can leave one cell's modulus a fifth too high. The moduli are Voigt's averages, an upper bound. Neighbours are counted within 1.32 times the cation's usual distance to its three nearest anions, and their means are over the cations. The mean bond length averages each kind of bond's median. The formation energy is from the elements' crystals and molecules, whose runs had their own cutoff and k-meshes, with no correction. The electrons' responses are plain r²SCAN's. The spectrum is of independent electrons on a finer mesh, with the empty bands raised by HSE06's shift. Tauc's line is fitted where α is 30,000 to 200,000 per cm, and no gap is given where it ends well below the cells' lowest transitions. The index is at 633 nm, from ε∞ in a finite field, with that spectrum's dispersion.", "check_against_measurements": {"summary": "Against measurements on dense films and bulk glasses of oxides and oxynitrides, this method's mean error, and its root-mean-square error in a change, were: density 1% low and 5% (45 cases); Young's modulus 18% low and 21% (29 cases); index 1% high and 3% (34 cases); dielectric constant κ 3% low and 37% (76 cases); Tauc gap 13% low and 23% (31 cases, and 1 with no value). Over amorphous materials of all sorts, they were 1% high and 2% for 50 bond lengths, and 1% high and 13% for 53 coordination numbers. No formation energy or thermal conductivity was compared.", "properties": {"density": {"bar": "met", "least_change_taken_as_resolved": "12%"}, "Young's modulus": {"bar": "missed, with an error in a change of 21% (23% among films), against a bar of 11% and 64% for predicting no change", "least_change_taken_as_resolved": "26%"}, "refractive index": {"bar": "missed, with an error in a change of 4.1% among films, against a bar of 3.5% and 19% for predicting no change", "least_change_taken_as_resolved": "7%"}, "dielectric constant κ": {"bar": "missed, with an error in a change of 37% (45% among films), against a bar of 15% and 90% for predicting no change", "least_change_taken_as_resolved": "57%"}, "Tauc gap": {"bar": "missed, with an error in a change of 23%, against a bar of 9% and 39% for predicting no change", "least_change_taken_as_resolved": "26%"}, "mean bond length": {"bar": "missed, with an error in a change of 2.7% among films, against a bar of 2% and 22% for predicting no change", "least_change_taken_as_resolved": "4%"}, "mean coordination number": {"bar": "missed, with an error in a change of 13% (15% among films), against a bar of 10% and 69% for predicting no change", "least_change_taken_as_resolved": "17%"}}}, "known_limit": "In the comparison with measurements, five of nine films with much La or Zr had a calculated κ of 1.6 to 1.8 times the measured one, though two of LaLuO₃ had a third too little. So a rise in κ that comes from adding either may not be real.", "atoms_in_the_cell": {"Al": 22, "O": 61, "Zr": 14}, "density_g_per_cm3": 4.25, "youngs_modulus_gpa": 134.8, "mean_coordination": 5.222, "mean_bond_length_angstrom": 1.962, "formation_energy_ev_per_atom": -3.404, "static_dielectric_constant": 15.709, "refractive_index": 1.916, "tauc_gap_ev": 5.397, "bulk_modulus_gpa": 114.282, "shear_modulus_gpa": 51.711, "electronic_dielectric_constant": 3.58, "hse06_gap_between_levels_at_gamma_ev": 5.197, "failures": [], "structure_from_the_learned_potential": {"cubic_cell_side_angstrom": 10.364, "positions_angstrom": {"Al": [[5.325, 6.086, 9.733], [9.787, 8.713, 0.747], [8.979, 4.007, 4.353], [7.173, 2.839, 6.934], [1.449, 6.289, 3.948], [6.884, 8.18, 1.091], [3.482, 1.057, 6.407], [5.853, 5.692, 7.099], [1.396, 3.599, 2.947], [7.588, 1.38, 4.884], [9.422, 2.103, 1.815], [3.979, 7.359, 1.805], [3.769, 1.879, 3.845], [6.166, 9.456, 3.372], [3.747, 8.114, 7.257], [7.59, 8.15, 5.94], [9.833, 9.842, 3.75], [2.086, 8.76, 9.76], [3.209, 4.338, 5.603], [7.589, 4.608, 1.456], [6.073, 10.054, 6.909], [6.405, 1.464, 1.89]], "O": [[9.499, 5.603, 4.935], [1.034, 4.741, 9.547], [7.431, 9.012, 7.431], [6.025, 4.772, 0.642], [6.858, 6.211, 8.766], [3.796, 7.893, 5.504], [9.525, 8.591, 2.458], [2.249, 4.628, 7.052], [4.646, 8.508, 3.075], [6.957, 7.833, 3.085], [4.651, 6.799, 8.008], [2.702, 7.417, 0.429], [2.418, 4.502, 1.758], [6.272, 9.144, 5.211], [3.15, 10.122, 10.064], [0.475, 2.611, 0.824], [4.649, 5.858, 2.678], [9.208, 0.697, 4.991], [2.646, 10.026, 2.308], [2.002, 4.648, 4.316], [4.639, 5.322, 5.617], [9.213, 4.656, 8.047], [8.874, 4.544, 0.216], [8.854, 1.384, 10.318], [3.081, 2.377, 0.139], [9.782, 7.084, 7.546], [3.75, 2.051, 7.924], [0.717, 9.696, 0.085], [10.307, 3.364, 5.801], [0.912, 9.278, 4.615], [7.95, 6.648, 1.098], [6.802, 6.583, 5.829], [10.033, 3.277, 3.135], [8.584, 2.053, 7.801], [5.56, 2.069, 0.425], [6.128, 4.026, 7.51], [3.545, 2.649, 5.414], [7.874, 4.986, 3.167], [2.306, 2.118, 2.916], [4.335, 9.871, 7.297], [5.312, 7.478, 0.525], [2.51, 7.305, 3.026], [1.796, 0.532, 6.388], [10.204, 0.633, 2.401], [9.893, 10.057, 7.63], [6.322, 9.914, 1.539], [5.022, 2.475, 2.795], [6.323, 0.447, 8.669], [8.221, 8.869, 10.264], [3.884, 4.907, 9.81], [0.925, 2.401, 8.318], [9.032, 8.306, 4.974], [3.986, 0.367, 4.718], [6.48, 1.284, 6.262], [7.758, 3.099, 5.228], [0.004, 7.231, 10.333], [6.88, 0.722, 3.493], [2.114, 8.323, 8.013], [7.734, 2.7, 1.898], [1.249, 6.859, 5.62], [0.283, 6.04, 2.587]], "Zr": [[1.741, 0.92, 1.132], [4.389, 3.78, 1.266], [8.778, 6.822, 3.303], [8.74, 6.246, 9.329], [4.547, 1.006, 9.456], [2.831, 9.157, 4.04], [5.233, 6.822, 4.354], [0.479, 8.539, 6.596], [8.28, 0.071, 8.89], [0.091, 1.518, 6.597], [9.716, 3.079, 9.418], [1.36, 5.918, 0.767], [0.228, 5.245, 6.636], [2.616, 3.628, 8.81]]}}, "structure_relaxed_by_dft": {"cubic_cell_side_angstrom": 10.361, "positions_angstrom": {"Al": [[5.324, 6.088, 9.724], [9.783, 8.721, 0.753], [8.977, 4.007, 4.359], [7.17, 2.84, 6.938], [1.462, 6.282, 3.951], [6.884, 8.178, 1.101], [3.502, 1.062, 6.401], [5.844, 5.689, 7.094], [1.391, 3.593, 2.928], [7.584, 1.377, 4.884], [9.416, 2.102, 1.81], [3.974, 7.364, 1.794], [3.779, 1.883, 3.84], [6.16, 9.462, 3.373], [3.739, 8.111, 7.25], [7.587, 8.141, 5.945], [9.838, 9.842, 3.749], [2.077, 8.761, 9.75], [3.202, 4.331, 5.599], [7.594, 4.617, 1.458], [6.076, 10.05, 6.91], [6.408, 1.474, 1.888]], "O": [[9.482, 5.604, 4.955], [1.022, 4.753, 9.521], [7.44, 9.01, 7.433], [6.035, 4.771, 0.624], [6.851, 6.208, 8.751], [3.793, 7.887, 5.502], [9.523, 8.59, 2.463], [2.242, 4.601, 7.045], [4.645, 8.505, 3.074], [6.958, 7.837, 3.075], [4.642, 6.799, 8.004], [2.691, 7.427, 0.434], [2.405, 4.497, 1.744], [6.28, 9.145, 5.212], [3.145, 10.118, 10.053], [0.483, 2.62, 0.826], [4.644, 5.845, 2.66], [9.204, 0.689, 4.991], [2.63, 10.015, 2.304], [2.008, 4.636, 4.302], [4.631, 5.32, 5.617], [9.184, 4.642, 8.046], [8.891, 4.547, 0.232], [8.853, 1.384, 10.333], [3.089, 2.378, 0.131], [9.765, 7.078, 7.555], [3.754, 2.051, 7.92], [0.707, 9.701, 0.073], [10.299, 3.361, 5.795], [0.912, 9.269, 4.619], [7.949, 6.639, 1.097], [6.789, 6.582, 5.826], [10.028, 3.277, 3.135], [8.578, 2.044, 7.798], [5.565, 2.081, 0.422], [6.109, 4.02, 7.51], [3.566, 2.65, 5.408], [7.868, 4.986, 3.174], [2.31, 2.116, 2.918], [4.335, 9.868, 7.289], [5.314, 7.473, 0.527], [2.522, 7.302, 3.035], [1.813, 0.556, 6.366], [10.205, 0.634, 2.403], [9.902, 10.053, 7.624], [6.313, 9.917, 1.536], [5.023, 2.483, 2.788], [6.328, 0.448, 8.668], [8.216, 8.87, 10.276], [3.876, 4.92, 9.811], [0.924, 2.388, 8.325], [9.031, 8.293, 4.98], [4.003, 0.367, 4.705], [6.476, 1.284, 6.263], [7.751, 3.096, 5.23], [0.001, 7.236, 10.332], [6.872, 0.728, 3.492], [2.108, 8.325, 8.006], [7.734, 2.711, 1.9], [1.246, 6.838, 5.625], [0.286, 6.04, 2.598]], "Zr": [[1.747, 0.924, 1.123], [4.401, 3.798, 1.269], [8.781, 6.816, 3.315], [8.733, 6.246, 9.329], [4.553, 1.005, 9.455], [2.834, 9.156, 4.041], [5.228, 6.808, 4.345], [0.46, 8.519, 6.589], [8.288, 0.069, 8.891], [0.103, 1.516, 6.596], [9.705, 3.079, 9.415], [1.351, 5.918, 0.759], [0.222, 5.229, 6.649], [2.61, 3.619, 8.816]]}}, "run_times": ["melt and quench on the learned potential PET-MAD-S 1.6 (with VASP's single points, to correct its pressure), 6 runs (97 atoms): 4,311 to 9,813 s each on 4 vCPUs (AMD EPYC).", "r²SCAN+rVV10 relaxation in VASP, 6 runs (97 atoms): 340 to 536 s each on 16 vCPUs (AMD EPYC).", "r²SCAN response to a field in VASP, 4 runs (97 atoms): 771 to 1,026 s each on 16 vCPUs (AMD EPYC, Intel Xeon).", "r²SCAN+rVV10 force constants in VASP, 4 runs (97 atoms): 388 to 682 s each on 16 vCPUs (AMD EPYC).", "r²SCAN+rVV10 elastic constants in VASP, 6 runs (97 atoms): 568 to 917 s each on 16 vCPUs (AMD EPYC, Intel Xeon).", "HSE06 levels in VASP, 4 runs (97 atoms): 134 to 235 s each on 16 vCPUs (AMD EPYC, Intel Xeon).", "r²SCAN optical spectrum in VASP, 4 runs (97 atoms): 372 to 843 s each on 16 vCPUs (AMD EPYC, Intel Xeon)."]}